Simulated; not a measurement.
{"formula": "MgGa2Se2S2", "space_group": "R-3m", "property": "point defect", "of": {"defect": "N on S's site"}, "method": {"name": "DD-RSH-CAM supercell at one k-point, with the atoms held where r²SCAN+rVV10 left them after a search in PBEsol, and corrected for its size", "program": "VASP 6.6.1, with our DFT code for the band gap and the permittivities, and pydefect 0.10.1 for the correction", "known_error": "Four deep acceptors' levels were 0.4 to 1.2 eV deeper than measured."}, "notes": ["Charges from +1 to −1 were calculated, in a supercell of 49 atoms whose images lie 10.1 Å apart. There, at one mean-value k-point, away from Γ, VASP relaxed ten defect structures with PBEsol, and then, with r²SCAN+rVV10, the best at each charge that the defect held. A relaxation stops, often at its first step in the second functional, once it is predicted to gain under 4 meV more in the first or 8 meV in the second, and that gain is counted. One that runs out of steps may have up to 50 meV left. The size correction (after Kumagai and Oba) uses a static permittivity of 6.6 to 10.4 by axis.", "Only the nearest neighbours are listed, so longer bonds may be left out.", "The remaining notes are on the crystal's structure and ground state.", "The gap in r²SCAN+rVV10 is typically 20 to 30% too narrow, by our tests."], "values": {"host_band_gap_eV": 2.99, "stable_charges": [0, -1], "further_charges_may_be_stable": true, "transition_levels": [{"charges": "0/-1", "above_valence_band_eV": 1.09, "below_conduction_band_eV": 1.9}]}, "structure": {"cell": {"a": 3.806, "c": 37.604}, "sites": [["Mg", "3a", 0, 0, 0], ["Ga", "6c", 0, 0, 0.2401], ["Se", "6c", 0, 0, 0.1227], ["S", "6c", 0, 0, 0.2982]], "relaxed_in": "r²SCAN+rVV10", "starting_structure": "a calculated one, made by putting other elements into a structure from the Materials Project or the Crystallography Open Database and relaxing it with the learned potential PET-OMat"}, "ground_state": {"method": "r²SCAN+rVV10", "program": "our DFT code", "energy_above_hull_meV_per_atom": 0, "magnetic_order": "none"}, "notes_on_the_results": {"notes": ["VASP then ran DD-RSH-CAM on two of the defect's structures and on the perfect cell, with the atoms held. Those are the states that were stable in r²SCAN or might become so, and the hybrid hasn't tested any other charge. The valence-band top is the perfect cell's highest level, moved by r²SCAN's step from its k-point to the true top, and the gap of 3.0 eV is DD-RSH-CAM's by our DFT code. DD-RSH-CAM's share of exact exchange falls from 100% at short range to 17% at long range, which is the inverse of the crystal's electronic permittivity, and is half way between at 0.4 Å.", "As the Fermi level rises through the gap, the defect's charge goes from 0 to −1. (0/−1) lies 1.09 eV above the valence-band top and 1.90 eV below the conduction-band bottom. No positive state was found to be stable in the gap (but no starting structure put a second hole into the first one's distortion).", "Counting from the valence-band top, the study from r²SCAN+rVV10's energies, in HSE06's gap of 2.4 eV, has (0/−1) at 0.72 eV. That puts (0/−1) 1.66 eV below HSE06's conduction-band bottom. That study's energy at a charge of 0 isn't plain r²SCAN's, whose self-interaction tends to spread a carrier. The trapped hole's energy is taken from its orbital, as calculated in the same structure without that carrier.", "At a charge of −1, it has 1 Ga at 1.81 Å and 3 Mg at 2.10 Å, where S had 1 Ga at 2.18 Å and 3 Mg at 2.56 Å. At a charge of 0, with one unpaired electron and 78% of the atoms' spin on one N, it has 1 Ga at 1.87 Å and 3 Mg at 2.20 to 2.34 Å, where S had 1 Ga at 2.18 Å and 3 Mg at 2.56 Å.", "With self-interaction taken out, the study in r²SCAN traps a hole 0.72 eV from the valence-band top, at a charge of 0. Methods can differ by half an eV or more on such a carrier, even on one structure."]}, "run_times": {"this_property": ["Our DFT code, r²SCAN DFPT permittivity and Born charges with their ground state (7 atoms, 98 k-points, further k-points of its own for the field's response): 13 s on 16 vCPUs (AMD EPYC).", "Our DFT code, RPA@r²SCAN dielectric matrix at one q-point with its ground state (7 atoms, 4 k-points, 656 empty bands, 150 eV screening cutoff): 6 s on 16 vCPUs (AMD EPYC).", "Our DFT code, DD-RSH-CAM single point (7 atoms, 100 k-points): 8.4 min on 16 vCPUs (AMD EPYC).", "Our DFT code, DD-RSH-CAM's screened stand-in single point with band energies (7 atoms, 100 k-points, bands at 2 k-points): 9.8 min on 16 vCPUs (AMD EPYC).", "Our DFT code, r²SCAN single point, 2 runs (7 atoms): 6 s (100 k-points) and 8 s (256 k-points) on 4 vCPUs (AMD EPYC).", "Our DFT code, r²SCAN single point with band energies, 2 runs (7 atoms, 100 k-points): 6 s (bands at 3 k-points) and 10 s (bands at 59 k-points) on 4 vCPUs (AMD EPYC).", "Our DFT code, HSE06 single point with band energies (7 atoms, 100 k-points, bands at 2 k-points): 6.7 min on 16 vCPUs (AMD EPYC).", "Our DFT code, r²SCAN single point with band energies (7 atoms, 128 k-points, bands at 4 k-points): 10 s on 4 vCPUs (Intel Xeon).", "Our DFT code, r²SCAN DFPT Γ-point phonons, permittivity and Born charges with their ground state (7 atoms, 98 k-points, further k-points of its own for the field's response): 14 s on 16 vCPUs (AMD EPYC).", "pydefect, finite-size charge corrections, 18 runs: 2 to 3 s each on 4 vCPUs (AMD EPYC), summing to 38 s.", "Its runs, timed or not, include those on the perfect crystal, and the semilocal search for the defect's structures."]}}